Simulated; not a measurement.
{"formula": "LaCoNi2Ga4", "space_group": "R-3m", "property": "magnetic moments under pressure", "method": {"name": "r²SCAN, from cells of slightly less and more volume with the shape and atoms relaxed, at 0 K", "program": "dft", "known_error": "In our tests of r²SCAN on three strongly magnetic metals, the net moment's fall with pressure was within 12% of the measured one in two of them, but three times too small in YFe₂, and in 29 crystals whose d ln m/d ln V was 1 or more, another meta-GGA found no magnetic order in half, and typically differed by a factor of two in the rest."}, "notes": ["The remaining notes are on the crystal's structure and ground state.", "r²SCAN puts the magnetic metals Cr, Fe and Co too low in energy beside many of their compounds, so one that has been made can seem unstable, most of all where that element is among its competing phases.", "r²SCAN can give a metal moments that are too large, or that the real one lacks, and can choose the wrong order."], "caution": "The crystal's structure or ground state is in some doubt; see the notes after the results.", "values": {"log_moment_slope_with_log_volume": 1.63, "hydrostatic_bulk_modulus_GPa": 107}, "structure": {"cell": {"a": 4.064, "c": 26.902}, "sites": [["La", "3a", 0, 0, 0], ["Co", "3b", 0, 0, 0.5], ["Ni", "6c", 0, 0, 0.2268], ["Ga", "6c", 0, 0, 0.1333], ["Ga", "6c", 0, 0, 0.4091]], "relaxed_in": "r²SCAN", "starting_structure": "a calculated one from the Alexandria database"}, "ground_state": {"method": "r²SCAN", "program": "dft", "energy_above_hull_meV_per_atom": 66, "magnetic_order": "antiferromagnetic"}, "notes_on_the_results": {"notes": ["With 2% less and more volume (steps of 0.02 in ln V), and the shape and atoms relaxed, in the same magnetic order, the pressure changes by +2.23 and −2.03 GPa, which is a bulk modulus of 107 GPa. Each 1% of volume changes a by 0.27% and c by 0.45%.", "The integral of the spin density's size, which is 0.21 μB per atom, changes by −3.34% when squeezed and by +3.19% when stretched, so d ln m/d ln V is 1.63.", "The remaining notes are on the crystal's structure and ground state.", "In its magnetic order, a distortion strains the crystal by up to 0.3%, which is averaged out in the structure that is given."]}, "run_times": {"this_property": ["r²SCAN relaxation in a fixed cell, 7 runs (16 atoms, 336 k-points, spin-polarised): from 27 s (2 steps) to 2.0 min (3 steps) on 16 vCPUs, summing to 9.8 min."]}}